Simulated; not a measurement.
{"formula": "Ti2Cu2Zn", "space_group": "Cmmm", "property": "electric field gradients and quadrupole couplings", "method": {"name": "r²SCAN", "program": "dft", "known_error": "In our tests on 74 crystals, 83 quadrupole couplings of various elements lay typically 10% from the measured ones, and within 25% four times in five, though small ones can be far off."}, "notes": ["The gradients are for atoms at rest. Vzz is the tensor's principal value of largest size. A coupling is the size of eQVzz/h, for the isotope's tabulated quadrupole moment Q (Stone, IAEA, INDC(NDS)-0833, 2021)."], "caution": "Some of these results are doubtful; see the notes after them.", "structure": {"cell": {"a": 4.199, "b": 12.736, "c": 2.586}, "sites": [["Ti", "4i", 0, 0.1152, 0], ["Cu", "4j", 0, 0.3008, 0.5], ["Zn", "2c", 0.5, 0, 0.5]], "relaxed_in": "r²SCAN", "starting_structure": "a calculated one from the Alexandria database"}, "values": {"sites": {"Ti": {"Vzz_1e21_V_per_m2": 1.87, "asymmetry": 0.08, "isotope": "49Ti", "quadrupole_coupling_size_MHz": 11.1, "highest_NQR_line_MHz": 2.39}, "Cu": {"Vzz_1e21_V_per_m2": 2.78, "asymmetry": 0.88, "Vzz_axis": "along c (towards a neighbouring Cu)", "isotope": "63Cu", "quadrupole_coupling_size_MHz": 14.8, "highest_NQR_line_MHz": 8.3}, "Zn": {"Vzz_1e21_V_per_m2": 4.59, "asymmetry": 0.48, "isotope": "67Zn", "quadrupole_coupling_size_MHz": 13.5, "highest_NQR_line_MHz": 3.9}}}, "ground_state": {"method": "r²SCAN", "program": "dft", "energy_above_hull_meV_per_atom": 45, "magnetic_order": "none"}, "notes_on_the_results": {"notes": ["By Löwdin's projections, Cu's d orbitals hold 9.69 electrons, and dxy + dx²−y² − (dxz + dyz)/2 − dz² is −0.03, with z along the axis of Vzz. These counts move charge from anions to cations, so they compare only between sites with like neighbours, and to about 0.03 electron. A positive imbalance makes Vzz more positive, but uneven p orbitals, which aren't counted, often outweigh it.", "At Ti and Zn, a coarser mesh of k-points may change the gradient by up to a quarter, or by 0.04 × 10²¹ V/m² where it is small.", "Where the asymmetry is near 1, Vzz's sign and axis say little."]}, "run_times": {"this_property": ["r²SCAN single point with electric field gradients (5 atoms, 6,000 k-points): 16 s on 16 vCPUs (AMD EPYC).", "r²SCAN single point with electric field gradients (5 atoms, 2,550 k-points): 28 s on 4 vCPUs (AMD EPYC).", "r²SCAN single point (5 atoms, 1,296 k-points): 24 s on 4 vCPUs (AMD EPYC).", "Together these used 7.7 vCPU-minutes."]}}